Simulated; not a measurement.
{"formula": "YGaF6", "space_group": "Fm-3m", "property": "Seebeck coefficient against doping and temperature", "of": {"carriers": "electrons"}, "method": {"name": "Boltzmann equation at a constant relaxation time, on HSE06's bands with spin–orbit coupling, as our own script fitted them to its levels and r²SCAN's", "program": "The DFT code and BoltzTraP2 26.3.1", "known_error": "In our only tests with gaps over 1 eV in r²SCAN, on three oxides and TiCoSb, whose gaps reach 2.2 eV, it fell short of all 14 measured coefficients, typically by a third."}, "notes": ["BoltzTraP2 interpolated the bands from 53 k-points that symmetry leaves distinct, and misses further points near the edges by about 1 meV.", "Each mass is that of one parabolic band with as many electrons and the same conductivity or Seebeck coefficient.", "While one sign of carrier conducts, the coefficient depends on how the relaxation time changes with energy, and not on its length. The second set of values has scattering in proportion to the density of states, which in doped crystals missed measurements by more, nearly always falling short, and sometimes had the wrong sign.", "The highest power factor is sought among the dopings of 10¹⁷ to 10²¹ per cm³ that give the coefficient the carriers' own sign, and leave the Fermi level within 0.5 eV of the gap.", "Doping only moves the Fermi level in the static crystal's bands, which is crude at 10²¹ per cm³. Phonon drag and polarons are left out, and whether the crystal can be so doped or so heated isn't calculated.", "The remaining notes are on the crystal's structure and ground state.", "The gap of a halide in r²SCAN is typically 25 to 35% too narrow, by our tests."], "caution": "Some of these results are doubtful; see the notes after them.", "values": {"net_doping_per_cm3": [1e+18, 1e+19, 1e+20, 1e+21], "seebeck_coefficient_microvolt_per_K": {"300 K": [-427, -234, -80, null], "600 K": [-517, -320, -141, null], "900 K": [-570, -373, -185, null]}, "seebeck_coefficient_with_scattering_by_density_of_states_microvolt_per_K": {"300 K": [-378, -191, -54, null], "600 K": [-469, -274, -104, null], "900 K": [-521, -324, -142, null]}, "conductivity_over_relaxation_time_1e18_per_ohm_m_s": {"300 K": [0.047, 0.47, 4.5, null], "600 K": [0.046, 0.46, 4.5, null], "900 K": [0.045, 0.45, 4.4, null]}, "fermi_level_above_the_conduction_band_bottom_eV": {"300 K": [-0.06, 0.0, 0.12, null], "600 K": [-0.18, -0.06, 0.11, null], "900 K": [-0.32, -0.14, 0.08, null]}, "conductivity_mass_in_electron_masses": {"300 K": [0.6, 0.61, 0.62, null], "600 K": [0.62, 0.62, 0.63, null], "900 K": [0.63, 0.63, 0.64, null]}, "seebeck_mass_in_electron_masses": {"300 K": [0.6, 0.6, 0.6, null], "600 K": [0.6, 0.6, 0.6, null], "900 K": [0.6, 0.6, 0.61, null]}, "highest_power_factor_over_relaxation_time_1e10_W_per_m_K2_s": {"300 K": 3.2, "600 K": 9.0, "900 K": 16}, "doping_at_that_power_factor_per_cm3": {"300 K": 4e+19, "600 K": 1e+20, "900 K": 2e+20}, "seebeck_coefficient_at_that_power_factor_microvolt_per_K": {"300 K": -130, "600 K": -131, "900 K": -134}, "gap_of_these_bands_eV": 9.02}, "structure": {"cell": {"a": 8.111}, "sites": [["Y", "4a", 0, 0, 0], ["Ga", "4b", 0.5, 0.5, 0.5], ["F", "24e", 0.2675, 0, 0]], "relaxed_in": "r²SCAN", "starting_structure": "a calculated one from the Alexandria database"}, "ground_state": {"method": "r²SCAN", "program": "dft", "energy_above_hull_meV_per_atom": 43, "magnetic_order": "none"}, "notes_on_the_results": {"notes": ["The bands are r²SCAN's, corrected by a fit to HSE06's own levels at 40 k-points. Near the edges the fit misses a point that is left out of it by about 2 meV, on average.", "The bands have a gap of 9.02 eV, against a gap of 7.60 eV in r²SCAN with spin–orbit coupling.", "Within 0.3 eV of their bottom, the conduction bands have minima at Γ (one valley).", "A null Seebeck coefficient at one doping is where the Fermi level would lie over 0.5 eV beyond the gap, which wasn't calculated."]}, "run_times": {"this_property": ["r²SCAN+SOC single point with band energies, 3 runs (8 atoms, 4×4×4 k-mesh): from 9 s (bands at 2 k-points) to 20 s (bands at 20 k-points) on 4 vCPUs (Intel Xeon), summing to 42 s.", "r²SCAN+SOC single point with band energies (8 atoms, 4×4×4 k-mesh, bands at 59 k-points): 18 s on 16 vCPUs (Intel Xeon).", "Gaussian-process model of a hybrid's correction to the bands, 3 runs: 1 s each on 4 vCPUs (AMD EPYC), summing to 3 s.", "HSE06+SOC single point with band energies, 2 runs (8 atoms, 4×4×4 k-mesh, light settings): 34 s (bands at 14 k-points) and 66 s (bands at 18 k-points) on 16 vCPUs.", "BoltzTraP2, band interpolation and Boltzmann transport (8 atoms, 12 bands, 53 irreducible k-points): 7 s on 4 vCPUs (AMD EPYC).", "BoltzTraP2, band interpolation and search for valleys (8 atoms, 12 bands, 53 irreducible k-points): 2 s on 4 vCPUs (AMD EPYC).", "Together these used 35 vCPU-minutes."]}}